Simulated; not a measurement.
{"formula": "Ni2PtF8", "space_group": "C2/m", "property": "band gap and magnetic moments under pressure", "method": {"name": "r²SCAN+U (U = 2.4 eV on Ni), from cells of slightly less and more volume with the shape and atoms relaxed, at 0 K", "program": "dft", "known_error": "In our tests of r²SCAN on nine mostly stiff crystals without moments, the gap's dE/d ln V was on average 1.0 eV from the measured one and its dE/dP 7 meV per GPa, though a soft crystal's error per GPa can be many times that, and those tests say nothing of a magnet's slopes."}, "notes": ["The slopes leave out spin–orbit coupling, which can change them.", "The remaining notes are on the crystal's structure and ground state.", "In our tests on five chlorides and bromides, the gap in r²SCAN with a U was up to 1.5 eV too narrow. We have tested no fluoride, whose gap may be several eV too narrow.", "With spin–orbit coupling a gap in r²SCAN+U is usually too narrow, so it needn't be nearer the real one than the gap without.", "r²SCAN+U can choose the wrong magnetic order, or give one to a crystal that really has none."], "caution": "Some of these results are doubtful; see the notes after them.", "structure": {"cell": {"a": 9.28, "b": 6.744, "c": 4.144, "beta": 92.19}, "sites": [["Ni", "4i", 0.3834, 0, 0.2309], ["Pt", "2a", 0, 0, 0], ["F", "4i", 0.1735, 0, 0.2765], ["F", "4i", 0.4031, 0, 0.7374], ["F", "8j", 0.1046, 0.2033, 0.7696]], "relaxed_in": "r²SCAN+U (U = 2.4 eV on Ni)", "starting_structure": "a calculated one from the Alexandria database"}, "values": {"gap_slope_with_pressure_meV_per_GPa": 4.8, "gap_slope_with_log_volume_eV": -0.41, "least_direct_gap_slope_with_log_volume_eV": -0.41, "log_moment_slope_with_log_volume": 0.01, "hydrostatic_bulk_modulus_GPa": 84.9}, "ground_state": {"method": "r²SCAN+U", "program": "dft", "energy_above_hull_meV_per_atom": 67, "band_gap_eV": 2.72, "band_gap_with_spin_orbit_eV": 2.58, "magnetic_order": "antiferromagnetic"}, "notes_on_the_results": {"notes": ["With 2% less and more volume (steps of 0.02 in ln V), and the shape and atoms relaxed, in the same magnetic order, the pressure changes by +1.79 and −1.61 GPa, which is a bulk modulus of 84.9 GPa. Each 1% of volume changes a by 0.38%, b by 0.29% and c by 0.34%, and the angles too.", "The r²SCAN+U gap changes by +8 meV when squeezed and by −9 meV when stretched, so dE/d ln V is −0.41 eV and dE/dP is 4.8 meV per GPa.", "The gap stays direct, so the least direct gap has nearly the same slope.", "The integral of the spin density's size, which is 0.36 μB per atom, changes by −0.02% when squeezed and by +0.01% when stretched, so d ln m/d ln V is 0.01.", "A slope of under 1 eV in the volume is within the method's error, so even its sign is unsure."]}, "run_times": {"this_property": ["r²SCAN+U relaxation in a fixed cell, 11 runs (22 atoms, 175 k-points, spin-polarised): from 51 s (3 steps) to 1.9 min (5 steps) on 16 vCPUs (AMD EPYC), summing to 15 min.", "r²SCAN+U single point with band energies, 3 runs (22 atoms, 175 k-points, bands at 68 k-points, spin-polarised): 35 to 36 s each on 16 vCPUs (AMD EPYC), summing to 1.8 min.", "Together these used 4.5 vCPU-hours."]}}